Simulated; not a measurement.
{"title": "SiH₄(g) → SiH₃* + H*, at the two atoms of one dimer (bare Si and bare Si) on Si₀.₇₅Ge₀.₂₅(001)-2×1, strained to the lattice of Si (−1.0%)", "sort": "dissociative adsorption", "process": "epitaxy on Si₀.₇₅Ge₀.₂₅ from the vapour, or its doping, pretreatment or contamination", "equation": "SiH₄(g) → SiH₃* + H*", "surface": "Si₀.₇₅Ge₀.₂₅(001)-2×1, strained to the lattice of Si (−1.0%): rows of dimers, eight to a cell. It is clean. The site is the two atoms of one dimer (Si and Si), which are bare. In the equation, * marks a group on the surface.", "molecules": ["silane"], "series": [{"series": "dissociative adsorption, as the crystal changes (reaction: SiH₄(g) → SiH₃* + H*; face: (001)-2×1; cover of the other sites: none; strain: that of growth on Si; at the two atoms of one dimer (bare Si and bare Si))", "what_changes": "the crystal", "here": "Si₀.₇₅Ge₀.₂₅"}, {"series": "dissociative adsorption, as the reaction changes (crystal: Si₀.₇₅Ge₀.₂₅; face: (001)-2×1; cover of the other sites: none; strain: that of growth on Si; at the two atoms of one dimer (bare Si and bare Si))", "what_changes": "the reaction", "here": "SiH₄(g) → SiH₃* + H*"}, {"series": "dissociative adsorption, as the site's atoms change (reaction: SiH₄(g) → SiH₃* + H*; crystal: Si₀.₇₅Ge₀.₂₅; face: (001)-2×1; cover of the other sites: none; site: the two atoms of one dimer; strain: that of growth on Si)", "what_changes": "the site's atoms", "here": "at the two atoms of one dimer (bare Si and bare Si)"}, {"series": "dissociative adsorption, as the strain changes (reaction: SiH₄(g) → SiH₃* + H*; crystal: Si₀.₇₅Ge₀.₂₅; face: (001)-2×1; cover of the other sites: none; at the two atoms of one dimer (bare Si and bare Si))", "what_changes": "the strain", "here": "that of growth on Si"}], "method": {"slab": "The slab has 7 atomic layers, and was built, before its strain, at the weighted mean of the r²SCAN+rVV10 lattice constants of Si and Ge. Its atoms are in one fixed random arrangement, apart from the site's, and other arrangements would give other values. Its lowest two layers are held, as is the underside's ending of H. The top's reconstruction and cover were chosen, and weren't tested against others. For this record DFT relaxed all but the 64 held atoms of the slab's 144 (Ge₂₇Si₈₅H₃₂), in a periodic cell of 15.37 by 15.37 Å at 90° (2.36 nm²) that is 27.5 Å high.", "dft": "Plane-wave PAW DFT in our DFT code, with a cutoff of 510 eV (around which the plane waves fade out), the single k-point (0.25, 0.25), Gaussian smearing of 0.02 eV and a dipole correction. Each gas is one molecule in a box, at the same cutoff. Structures were converged on r²SCAN+rVV10's own forces, to 0.03 eV/Å unless a doubt says otherwise, by our optimiser, in which a learned potential only chooses the next point. Each energy is then a single point with a search for lower electronic states, magnetic ones included. The values in HSE06-D3(BJ), rev-vdW-DF2 and RPBE are such single points on r²SCAN+rVV10's structures, and not those methods' own minima or saddles. RPBE has no dispersion term, so can put a state that dispersion binds, as it does a large adsorbed molecule, far too high.", "search": "Paths were searched with the potential PET-MAD (PET-MAD-S 1.6, learned from r²SCAN without spin), with D3(BJ) added. From 2 choices of reacting atoms it relaxed 197 poses with the bonds half made, tried to climb from 12 of them to saddles, and drove the bonds from 20 other starts, and found 15 paths, repeats included. Some of those tries were on this slab with its other bare atoms of group IV capped by H, since the potential can let them catch the fragments. A saddle from there was only a first guess on the bare slab. One of the lowest paths was then tried in DFT. Each saddle has a negative curvature in DFT, and was followed down on both sides. A lower path, or another reaction altogether, may exist. Any barrier between the gas and the path's start wasn't searched for in DFT.", "zero_point_terms": "They are harmonic, from the vibrations of 11 atoms at and around the reacting bonds, with all the others held. Each is for r²SCAN+rVV10's own states, and needn't suit a method whose value is between others.", "warnings": "The optimiser's points go through the program's interface for dynamics, which can warn of a trajectory's energy whenever the search jumps to an unrelated structure. A real change of electronic state at a given structure shows against its single point, and is then listed as a doubt."}, "known_errors": ["This sort of step missed our check against measurements. Against 3 measured activation energies of hydrides' and HCl's sticking on Si(001) and Ge(001), with zero-point terms added and the lowest of our mechanisms for each, r²SCAN+rVV10 was off by 0.33 eV on average (98% of their mean size), and too low in each. On the same structures the error was 0.26 eV (77%) in HSE06-D3(BJ), 0.21 eV (62%) in rev-vdW-DF2, 0.19 eV (57%) in RPBE. An apparent activation energy of sticking is only a rough measure of the saddle's energy from the gas.", "In 94 random steps of this kind, a second search with two to four times the tries found a path more than 0.1 eV lower, or one with no barrier, in 6, where barriers averaged 1.0 eV. Six slower ones hadn't ended, and neither search can find a mechanism that wasn't among its routes.", "On our structures, mostly of non-metals, VASP's single points repeated 133 of r²SCAN+rVV10's barriers to 0.008 eV on average (1% of their mean size), and 159 reaction energies to 0.012 eV (1%). A finer k-mesh moved such values by under 0.01 eV on average (under 1%), and by 0.17 eV at most.", "Energies are electronic ones, extrapolated to no smearing, with no zero-point, thermal or entropy terms and no spin–orbit coupling. They hold for this slab and coverage, and the slab's size wasn't varied for this case."], "reacting_bonds": {"site_and_mechanism": "SiH₃ goes to a surface Si atom and H to the other", "bonds_to_form": ["Si145–Si12", "H146–Si11"], "bonds_to_break": ["Si145–H146"]}, "outcome": "One saddle was found on the path.", "values": [{"quantity": "barrier", "definition": "The energy of the saddle less that of the adsorbed complex. The path itself starts 0.09 eV above the latter, and no barrier between those two was calculated.", "eV": {"r²SCAN+rVV10": 0.34, "HSE06-D3(BJ)": 0.37, "rev-vdW-DF2": 0.41, "RPBE": 0.38}, "agreement": "The slab's 3 methods with dispersion span 0.07 eV, or 21% of r²SCAN+rVV10's value.", "zero_point_term_to_add_eV": {"r²SCAN+rVV10": -0.02}}, {"quantity": "saddle's energy from the gas", "definition": "The energy of the saddle less that of the reactants apart. It's negative where the saddle lies below the gas's level.", "eV": {"r²SCAN+rVV10": -0.12, "HSE06-D3(BJ)": -0.18, "rev-vdW-DF2": 0.02, "RPBE": 0.37}, "agreement": "The slab's 3 methods with dispersion lie on both sides of zero, and span 0.20 eV, or 167% of r²SCAN+rVV10's value. RPBE, without dispersion, has the opposite sign to r²SCAN+rVV10.", "zero_point_term_to_add_eV": {"r²SCAN+rVV10": 0.02}}, {"quantity": "reverse barrier", "definition": "The energy of the saddle less that of the path's end.", "eV": {"r²SCAN+rVV10": 2.09, "HSE06-D3(BJ)": 2.09, "rev-vdW-DF2": 1.98, "RPBE": 1.98}, "agreement": "The slab's 3 methods with dispersion span 0.11 eV, or 5% of r²SCAN+rVV10's value.", "zero_point_term_to_add_eV": {"r²SCAN+rVV10": -0.04}}, {"quantity": "adsorption energy", "definition": "The energy of the adsorbed complex less that of the reactants apart. It's negative where the gas binds, before it reacts. Only places near the reacting sites were searched.", "eV": {"r²SCAN+rVV10": -0.47, "HSE06-D3(BJ)": -0.55, "rev-vdW-DF2": -0.39, "RPBE": -0.01}, "agreement": "The slab's 3 methods with dispersion agree on the sign, and span 0.16 eV, or 34% of r²SCAN+rVV10's value.", "zero_point_term_to_add_eV": {"r²SCAN+rVV10": 0.04}}, {"quantity": "reaction energy", "definition": "The energy of the path's end less that of the reactants apart. It's negative where the step releases energy. The product is the minimum in which this path ends, and may not be the lowest.", "eV": {"r²SCAN+rVV10": -2.21, "HSE06-D3(BJ)": -2.26, "rev-vdW-DF2": -1.96, "RPBE": -1.61}, "agreement": "The slab's 3 methods with dispersion agree on the sign, and span 0.30 eV, or 14% of r²SCAN+rVV10's value. RPBE, without dispersion, has the same sign as r²SCAN+rVV10.", "zero_point_term_to_add_eV": {"r²SCAN+rVV10": 0.06}}], "rate_constants": {"about": "log₁₀ of rates in s⁻¹ over one saddle at one site, by harmonic transition-state theory. Each takes its method's energies, and r²SCAN+rVV10's quantum vibrations of the atoms that the zero-point terms cover, with those under 50 cm⁻¹ raised to that. The spread is that of the methods with dispersion. It isn't the whole error, since tunnelling, other paths, anharmonic motion and the other atoms' entropy are left out. None is given where a barrier is too low for the theory, or from a molecule that the method binds by under 3kT. They haven't been checked against measurements, and aren't rates of growth or etching.", "tables": [{"of": "From the gas over the saddle. It's for a free site and an ideal gas at 1 Torr, and holds while adsorbed molecules mostly desorb again. None is given where they would mostly fill the site.", "rates": [{"celsius": 400, "log10_per_second": {"r²SCAN+rVV10": 3.3, "HSE06-D3(BJ)": 3.7, "rev-vdW-DF2": 2.2, "RPBE": -0.4}, "spread_in_decades": 1.5}, {"celsius": 600, "log10_per_second": {"r²SCAN+rVV10": 3.2, "HSE06-D3(BJ)": 3.6, "rev-vdW-DF2": 2.4, "RPBE": 0.4}, "spread_in_decades": 1.2}, {"celsius": 800, "log10_per_second": {"r²SCAN+rVV10": 3.3, "HSE06-D3(BJ)": 3.5, "rev-vdW-DF2": 2.6, "RPBE": 0.9}, "spread_in_decades": 0.9}, {"celsius": 1000, "log10_per_second": {"r²SCAN+rVV10": 3.3, "HSE06-D3(BJ)": 3.5, "rev-vdW-DF2": 2.7, "RPBE": 1.3}, "spread_in_decades": 0.8}]}, {"of": "From the adsorbed complex over the saddle. The molecule can desorb instead, so this doesn't rank gases by how readily they react.", "rates": [{"celsius": 400, "log10_per_second": {"r²SCAN+rVV10": 9.4, "HSE06-D3(BJ)": 9.2, "rev-vdW-DF2": 8.9, "RPBE": null}, "spread_in_decades": 0.5}, {"celsius": 600, "log10_per_second": {"r²SCAN+rVV10": 10.0, "HSE06-D3(BJ)": 9.8, "rev-vdW-DF2": 9.6, "RPBE": null}, "spread_in_decades": 0.4}, {"celsius": 800, "log10_per_second": {"r²SCAN+rVV10": 10.3, "HSE06-D3(BJ)": 10.2, "rev-vdW-DF2": 10.0, "RPBE": null}, "spread_in_decades": 0.3}, {"celsius": 1000, "log10_per_second": {"r²SCAN+rVV10": 10.6, "HSE06-D3(BJ)": 10.5, "rev-vdW-DF2": 10.3, "RPBE": null}, "spread_in_decades": 0.3}]}, {"of": "Backwards from the path's end over the saddle.", "rates": [{"celsius": 400, "log10_per_second": {"r²SCAN+rVV10": -2.8, "HSE06-D3(BJ)": -2.8, "rev-vdW-DF2": -2.0, "RPBE": -2.0}, "spread_in_decades": 0.8}, {"celsius": 600, "log10_per_second": {"r²SCAN+rVV10": 0.7, "HSE06-D3(BJ)": 0.7, "rev-vdW-DF2": 1.4, "RPBE": 1.4}, "spread_in_decades": 0.7}, {"celsius": 800, "log10_per_second": {"r²SCAN+rVV10": 3.0, "HSE06-D3(BJ)": 3.0, "rev-vdW-DF2": 3.5, "RPBE": 3.5}, "spread_in_decades": 0.5}, {"celsius": 1000, "log10_per_second": {"r²SCAN+rVV10": 4.5, "HSE06-D3(BJ)": 4.5, "rev-vdW-DF2": 4.9, "RPBE": 4.9}, "spread_in_decades": 0.4}]}]}, "notes": ["HSE06-D3(BJ)'s values are less sure, since the program warned of the surface before the step, the saddle, the path's end and the adsorbed complex (dispersion reference change)."], "states": {"about": "All of these are r²SCAN+rVV10's, unless a key names another method. An atom's number is its place in the cell, and a bonded neighbour is any atom within about 1.3 times the sum of the covalent radii, which at a saddle can be a mere contact. Energies count from the surface before the step, with any arriving gas far away. An imaginary wavenumber is from DFT's curvature along a direction that the optimiser's model gave, so its size is a lower limit. Stiff vibrations are the harmonic ones above 1300 cm⁻¹, of the atoms around the reacting bonds alone. Bader's charges are left out where their basins were doubtful, and on a slab with covalent bonds between like atoms, where their signs can mislead. Löwdin's are on another scale, and are too positive by the electrons that their orbitals miss, as their mean shows. A slab's gap and edges are those of the whole thin slab at its k-points, surface states and underside included, so they aren't the material's own. Those points omit Γ, so they can overstate even the slab's gap, and serve only to compare states. Where a molecule has no bound empty level, its LUMO is a state of its box. The dipole is the whole cell's, and is positive where its positive end is on top.", "in_order": [{"state": "the surface before the step", "is": "a minimum", "bonded_neighbours_Å": {"Si11": "Si27 2.32, Si12 2.33, Ge23 2.36", "Si12": "Si11 2.33, Si28 2.38, Si24 2.38"}, "loewdin_charges_e": {"Si11": 0.25, "Si12": -0.13, "mean of all atoms": 0.04}, "gap_eV": {"r²SCAN+rVV10": 0.7, "HSE06-D3(BJ)": 1.08}, "band_edges_from_the_vacuum_eV": {"r²SCAN+rVV10": {"highest_filled": -5.34, "lowest_empty": -4.65}, "HSE06-D3(BJ)": {"highest_filled": -5.5, "lowest_empty": -4.42}}, "dipole_e_Å": -0.27}, {"state": "the arriving gas", "is": "a molecule of SiH₄", "lengths_Å": {"Si145–H146": 1.48}, "stiff_vibrations_per_cm": [2237, 2242, 2243, 2244], "bonded_neighbours_Å": {"Si145": "H148 1.48, H147 1.48, H146 1.48, H149 1.48", "H146": "Si145 1.48"}, "loewdin_charges_e": {"Si145": 0.56, "H146": -0.08, "mean of all atoms": 0.05}, "homo_lumo_gap_eV": {"r²SCAN+rVV10": 8.81, "HSE06-D3(BJ)": 9.0}}, {"state": "the adsorbed complex", "is": "a minimum off the path, the lowest that was found with the gas whole, which may lie at another site", "energy_eV": -0.47, "lengths_Å": {"Si145–H146": 1.47, "H147–Si8": 1.78, "Si145–Si8": 3.01}, "stiff_vibrations_per_cm": [1839, 2238, 2278, 2295], "bonded_neighbours_Å": {"Si8": "H147 1.78, Si24 2.34, Si20 2.35, Ge7 2.49", "Si145": "H149 1.47, H146 1.47, H148 1.48, H147 1.55", "H146": "Si145 1.47", "H147": "Si145 1.55, Si8 1.78"}, "loewdin_charges_e": {"Si8": 0.24, "Si145": 0.66, "H146": -0.04, "H147": -0.08, "mean of all atoms": 0.04}, "gap_eV": {"r²SCAN+rVV10": 0.74, "HSE06-D3(BJ)": 1.12}, "dipole_e_Å": 0.13, "other_bonds_since_the_reactants": "Si8–H147 formed"}, {"state": "the path's start", "is": "a minimum", "energy_eV": -0.37, "lengths_Å": {"Si145–Si12": 3.67, "H146–Si11": 1.82, "Si145–H146": 1.55}}, {"state": "the saddle", "is": "a saddle", "energy_eV": -0.12, "lengths_Å": {"Si145–Si12": 2.77, "H146–Si11": 1.6, "Si145–H146": 1.73}, "angles_deg": {"H146–Si145–Si12": 82, "Si145–H146–Si11": 114}, "imaginary_wavenumber_per_cm": 177, "stiff_vibrations_per_cm": [1725, 2127, 2201, 2242], "bonded_neighbours_Å": {"Si11": "H146 1.60, Si27 2.35, Si12 2.39, Si145 2.80, Ge23 2.39", "Si12": "Si28 2.36, Si24 2.37, Si11 2.39, Si145 2.77", "Si145": "H149 1.48, H148 1.48, H147 1.50, H146 1.73, Si12 2.77, Si11 2.80", "H146": "Si11 1.60, Si145 1.73"}, "loewdin_charges_e": {"Si11": 0.23, "Si12": -0.17, "Si145": 0.63, "H146": -0.05, "mean of all atoms": 0.04}, "gap_eV": {"r²SCAN+rVV10": 0.73, "HSE06-D3(BJ)": 1.1}, "dipole_e_Å": -0.08}, {"state": "the path's end", "is": "a minimum", "energy_eV": -2.21, "lengths_Å": {"Si145–Si12": 2.34, "H146–Si11": 1.49, "Si145–H146": 4.05}, "stiff_vibrations_per_cm": [2158, 2185, 2208, 2217], "bonded_neighbours_Å": {"Si11": "H146 1.49, Si27 2.35, Si12 2.40, Ge23 2.39", "Si12": "Si145 2.34, Si28 2.36, Si24 2.36, Si11 2.40", "Si145": "H147 1.49, H148 1.49, H149 1.49, Si12 2.34", "H146": "Si11 1.49"}, "loewdin_charges_e": {"Si11": 0.18, "Si12": 0.02, "Si145": 0.42, "H146": -0.04, "mean of all atoms": 0.04}, "gap_eV": {"r²SCAN+rVV10": 0.73, "HSE06-D3(BJ)": 1.11}, "dipole_e_Å": -0.2}]}, "structures": {"about": "Positions in Å of the reacting groups and the atoms that hold them, with the vacuum along +z. The slab is periodic in its plane, so two bonded atoms may be printed a cell apart. The minima and saddles are r²SCAN+rVV10's.", "the path's start": "Si11 8.67 7.74 14.84; Si12 10.97 7.69 15.45; Ge23 7.81 5.69 14.00; Si24 11.43 5.87 13.97; Si27 7.86 9.73 13.93; Si28 11.43 9.48 13.95; Si145 8.24 7.86 17.89; H146 7.75 7.83 16.42; H147 6.97 7.96 18.65; H148 8.95 6.59 18.12; H149 9.09 9.06 18.04", "the saddle": "Si11 8.57 7.73 14.90; Si12 10.92 7.70 15.32; Ge23 7.81 5.67 13.99; Si24 11.43 5.83 13.95; Si27 7.86 9.75 13.93; Si28 11.44 9.54 13.93; Si145 9.34 7.64 17.59; H146 8.07 7.78 16.42; H147 8.11 7.61 18.45; H148 9.97 6.33 17.81; H149 10.04 8.88 17.99", "the path's end": "Si11 8.40 7.74 15.17; Si12 10.80 7.69 15.16; Ge23 7.82 5.73 14.01; Si24 11.42 5.79 13.91; Si27 7.86 9.69 13.96; Si28 11.43 9.57 13.88; Si145 11.91 7.70 17.21; H146 7.91 7.76 16.58; H147 11.58 8.92 17.99; H148 11.55 6.49 18.00; H149 13.38 7.68 16.95"}, "run_times": ["relaxations with the learned potential PET-MAD and D3(BJ) (144 atoms): 29 s on 8 vCPUs (Intel Xeon).", "r²SCAN+rVV10 relaxation in our DFT code, with the learned potential PET-MAD choosing the steps, 6 runs (144 to 149 atoms): 51 to 233 s each on 16 vCPUs (AMD EPYC).", "r²SCAN+rVV10 single point in our DFT code, with a search for lower electronic states, 9 runs (144 to 149 atoms): 150 to 241 s each on 16 vCPUs (AMD EPYC).", "search for the step's paths with the learned potential PET-MAD and D3(BJ), 2 runs (149 to 163 atoms): 1,578 to 3,094 s each on 16 vCPUs (AMD EPYC).", "r²SCAN+rVV10 relaxation of a molecule in our DFT code, with the learned potential PET-MAD choosing the steps (5 atoms): 19 s on 8 vCPUs (AMD EPYC).", "r²SCAN+rVV10 single point of a molecule in our DFT code, with a search for lower electronic states (5 atoms): 20 s on 8 vCPUs (AMD EPYC).", "r²SCAN+rVV10 search for saddles and their ends in our DFT code, with the learned potential PET-MAD choosing the steps (149 atoms): 630 s on 16 vCPUs (AMD EPYC).", "rev-vdW-DF2 single point of a molecule in our DFT code, with a search for lower electronic states (5 atoms): 10 s on 8 vCPUs (AMD EPYC).", "RPBE single point of a molecule in our DFT code, with a search for lower electronic states (5 atoms): 6 s on 8 vCPUs (AMD EPYC).", "HSE06-D3(BJ) single point of a molecule in our DFT code, with a search for lower electronic states (5 atoms): 15 s on 8 vCPUs (AMD EPYC).", "rev-vdW-DF2 single point in our DFT code, with a search for lower electronic states (144 atoms): 76 s on 16 vCPUs (AMD EPYC).", "RPBE single point in our DFT code, with a search for lower electronic states (144 atoms): 84 s on 16 vCPUs (AMD EPYC).", "HSE06-D3(BJ) single point in our DFT code, with a search for lower electronic states (144 atoms): 30 s on one H200.", "rev-vdW-DF2 single points on 3 structures in our DFT code, with a search for lower electronic states (149 atoms): 219 s on 16 vCPUs (AMD EPYC).", "RPBE single points on 3 structures in our DFT code, with a search for lower electronic states (149 atoms): 302 s on 16 vCPUs (AMD EPYC).", "HSE06-D3(BJ) single points on 3 structures in our DFT code, with a search for lower electronic states (149 atoms): 78 s on one H200.", "r²SCAN+rVV10 force constants by finite differences in our DFT code, 4 runs (144 to 149 atoms): 445 to 847 s each on 16 vCPUs (AMD EPYC).", "r²SCAN+rVV10 force constants by finite differences in our DFT code (5 atoms): 48 s on 8 vCPUs (AMD EPYC)."]}